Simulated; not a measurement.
{"formula": "La2Pt4GaSi3", "space_group": "P-4m2", "property": "relaxed structure and formation energy", "method": {"name": "r²SCAN", "program": "our DFT code", "known_error": "On alloys and other crystals with few anions or none in our tests, it missed measured formation enthalpies by 0.05 eV per atom and volumes by 1.5% on average. Its competing phases and elements may have used any of our builds. Put on one zero, their energies agreed within 0.13 meV per atom in nine of ten, but about one magnetic run in fifty ended in another state."}, "notes": ["A learned potential took the relaxation's first steps, and DFT finished it. No distortion of lower symmetry was looked for, except any that an order of spins or orbitals brings, so the crystal may be unstable against one.", "The values with spin–orbit coupling rest on a further run, with no atom moved. All the others leave it out. In our tests on six compounds, our DFT code and VASP differed by 0.01 eV per atom on average in the coupling's effect on the formation energy.", "The hull is built from a list of measured and predicted phases of these elements, in the same method. Most of those were relaxed by a learned potential and then loosely by DFT, which in a few left the potential's cell as it was.", "In our tests the cohesive energies of 22 transition metals missed by 0.4 eV per atom on average, and a compound carries its elements' errors in proportion.", "The states at the Fermi level are averaged over about 0.1 eV.", "A label such as Pt1 counts that element's sites, in the structure's order.", "The formation energy is relative to double hcp La, fcc Pt, α-Ga and diamond Si.", "Our list of phases has no other structure of this formula, so none was compared."], "values": {"formation_energy_eV_per_atom": -1.169, "energy_above_hull_meV_per_atom": 2, "cohesive_energy_eV_per_atom": 5.91, "band_gap_eV": 0.0, "states_at_fermi_level_per_eV_per_atom": 0.48, "unenhanced_sommerfeld_coefficient_mJ_per_K2_per_mol_of_atoms": 1.12, "density_g_per_cm3": 10.84, "volume_Å3_per_atom": 18.57, "magnetic_order": "none", "formation_energy_with_spin_orbit_eV_per_atom": -1.155, "band_gap_with_spin_orbit_eV": 0.0, "states_at_fermi_level_with_spin_orbit_per_eV_per_atom": 0.47, "dimensions_of_bonding": 3, "is_polar": false, "nearest_neighbours_Å": {"Pt–Si": 2.43, "Pt–Ga": 2.52, "La–Pt": 3.26}, "neighbours": {"La": "8 Pt (4 at 3.26 and 4 at 3.33 Å), 2 Ga at 3.27 Å and 6 Si (2 at 3.27 and 4 at 3.31 Å) [1 more Si at 3.79 Å]", "Pt1 and Pt2": "4 Si at 2.49 Å, 4 Pt at 3.05 Å and 4 La at 3.33 Å", "Pt3": "3 Si (1 at 2.43 and 2 at 2.52 Å), 2 Ga at 2.52 Å and 4 La at 3.26 Å", "Ga": "4 Pt at 2.52 Å, 4 Si at 3.05 Å and 4 La at 3.27 Å", "Si1": "4 Pt at 2.52 Å, 4 Ga at 3.05 Å and 4 La at 3.27 Å", "Si2": "5 Pt (1 at 2.43 and 4 at 2.49 Å) and 4 La at 3.31 Å [1 more La at 3.79 Å]"}, "shortest_distances_of_other_pairs_Å": {"Si–Si": 3.95}, "lowest_mixture_of_other_formulas": [{"formula": "LaPt2Si2", "space_group": "P4/nmm", "share_of_atoms": 0.5, "formation_energy_eV_per_atom": -1.189, "structure_is_from": "the Materials Project"}, {"formula": "LaPt2GaSi", "space_group": "P4/nmm", "share_of_atoms": 0.5, "formation_energy_eV_per_atom": -1.153, "structure_is_from": "OQMD"}], "energy_above_that_mixture_meV_per_atom": 2}, "structure": {"cell": {"a": 4.314, "c": 9.977}, "sites": [["La", "2g", 0, 0.5, 0.2541], ["Pt", "1a", 0, 0, 0], ["Pt", "1b", 0.5, 0.5, 0], ["Pt", "2g", 0, 0.5, 0.6305], ["Ga", "1c", 0.5, 0.5, 0.5], ["Si", "1d", 0, 0, 0.5], ["Si", "2g", 0, 0.5, 0.8743]], "relaxed_in": "r²SCAN", "before_relaxation": {"source": "a calculated one from the Alexandria database", "space_group": "P-4m2", "cell": {"a": 4.342, "c": 9.98}, "sites": [["La", "2g", 0, 0.5, 0.2544], ["Pt", "1a", 0, 0, 0], ["Pt", "1b", 0.5, 0.5, 0], ["Pt", "2g", 0, 0.5, 0.6316], ["Ga", "1c", 0.5, 0.5, 0.5], ["Si", "1d", 0, 0, 0.5], ["Si", "2g", 0, 0.5, 0.8749]]}}, "notes_on_the_results": {"notes": ["The relaxed crystal is itself among the listed phases, one from Alexandria.", "No lower state came from starting with parallel or opposed spins."]}, "run_times": {"relaxation_and_ground_state": ["The learned potential PET-MAD, first guess at the structure, which DFT may not use (10 atoms): 10 s on 4 vCPUs (Intel Xeon).", "Our DFT code, r²SCAN single point, 9 runs (10 atoms): from 11 s (192 k-points, light settings) to 26 s (486 k-points) on 4 vCPUs (AMD EPYC), summing to 2.5 min.", "Our DFT code, r²SCAN single point, 3 runs (20 atoms, spin-polarised, light settings): from 14 s (98 k-points) to 34 s (128 k-points) on 16 vCPUs (AMD EPYC), summing to 70 s.", "Our DFT code, r²SCAN relaxation (10 atoms, 196 k-points, 5 steps): 27 s on 4 vCPUs (AMD EPYC).", "Our DFT code, r²SCAN single point with band energies (10 atoms, 256 k-points, bands at 126 k-points): 13 s on 16 vCPUs (AMD EPYC).", "Our DFT code, r²SCAN single point with density of states (10 atoms, 147 k-points, 1,176-point k-mesh for the density of states): 22 s on 4 vCPUs (AMD EPYC).", "Our DFT code, r²SCAN+SOC single point with density of states (10 atoms, 147 k-points, 1,176-point k-mesh for the density of states): 32 s on 16 vCPUs (AMD EPYC).", "Together these used 45 vCPU-minutes."]}}